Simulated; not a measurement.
{"formula": "MgSiO3", "space_group": "Pnma", "property": "phonon spectrum", "method": {"name": "harmonic phonons by finite displacements in r²SCAN", "program": "The DFT code for the forces and phonopy 4.13 for the interpolation, with our own scripts for the force constants and sums", "known_error": "In our tests of r²SCAN on insulators without moments, the highest optical frequency at Γ, without any longitudinal shift, was typically 1.3% from the measured one (91 crystals) and the entropy at 298 K 1.2% (62), with nine in ten within about 6 and 4%, but one soft polar mode was 30% too low."}, "notes": ["The force constants are from frozen waves at 10 distinct wavevectors, on a superlattice that is at least 13 Å across.", "The LO–TO splitting is from Born charges and ε∞ found by perturbation theory with r²SCAN.", "The optical frequencies at Γ are without the shift of the longitudinal modes.", "The sums over the modes are given whether or not the crystal survives to each temperature, and leave out anharmonicity and thermal expansion.", "An instability between the calculated wavevectors could be missed, as could a weak one to a uniform strain.", "The Debye temperature is that of a Debye spectrum with the same mean frequency, and can lie far from the usual one, which rests on the sound waves.", "The dispersion's lines are in the reciprocal axes of the conventional cell, and run from Γ up to the wave that doubles the primitive cell. A point with * is interpolated, which is least sure for the lowest branches, and can make a real mode imaginary. At ζ = 0 the longitudinal modes have their shift for that direction.", "Wavevectors q are in the reciprocal axes of the conventional cell.", "The remaining notes are on the crystal's structure and ground state.", "The measured crystal that matches it was made under high pressure, and may be only metastable at normal pressure.", "A real form can lie above another if it is made at high pressure or temperature. DFT can also misrank two forms, as r²SCAN puts rutile above anatase, and hcp Co above bcc.", "The gap in r²SCAN is typically 20 to 30% too narrow, by our tests."], "values": {"has_imaginary_modes": false, "highest_frequency_cm-1": 945, "optical_frequencies_at_gamma_cm-1": [180, 188, 247, 247, 249, 264, 270, 282, 286, 300, 302, 321, 339, 341, 347, 371, 371, 382, 388, 388, 392, 427, 436, 440, 442, 443, 472, 478, 488, 489, 502, 502, 509, 510, 524, 534, 542, 566, 598, 601, 609, 624, 630, 656, 662, 663, 683, 706, 716, 736, 748, 763, 784, 785, 799, 838, 862], "highest_longitudinal_frequency_at_gamma_cm-1": 945, "frequencies_at_zone_boundary_cm-1": {"q = (0, 1/2, 0)": [148, 148, 158, 158, 220, 220, 242, 242, 248, 248, 287, 287, 301, 301, 307, 307, 363, 363, 371, 371, 387, 387, 390, 390, 422, 422, 475, 475, 475, 475, 494, 494, 495, 495, 518, 518, 521, 521, 572, 572, 574, 574, 599, 599, 649, 649, 655, 655, 677, 677, 723, 723, 738, 738, 764, 764, 861, 861, 881, 881], "q = (1/2, 0, 1/2)": [170, 170, 207, 207, 223, 223, 243, 243, 274, 274, 277, 277, 334, 334, 344, 344, 345, 345, 370, 370, 378, 378, 398, 398, 410, 410, 443, 443, 449, 449, 488, 488, 498, 498, 506, 506, 533, 533, 534, 534, 569, 569, 655, 655, 661, 661, 672, 672, 697, 697, 746, 746, 748, 748, 798, 798, 818, 818, 826, 826], "q = (1/2, 0, 0)": [178, 178, 190, 190, 209, 209, 240, 240, 254, 254, 284, 284, 296, 296, 325, 325, 356, 356, 370, 370, 399, 399, 401, 401, 428, 428, 444, 444, 469, 469, 491, 491, 527, 527, 532, 532, 549, 549, 556, 556, 587, 587, 607, 607, 638, 638, 655, 655, 696, 696, 710, 710, 718, 718, 733, 733, 862, 862, 903, 903], "q = (1/2, 1/2, 0)": [184, 184, 184, 184, 223, 223, 223, 223, 261, 261, 261, 261, 321, 321, 321, 321, 361, 361, 361, 361, 421, 421, 421, 421, 447, 447, 447, 447, 491, 491, 491, 491, 516, 516, 516, 516, 551, 551, 551, 551, 587, 587, 587, 587, 661, 661, 661, 661, 690, 690, 690, 690, 704, 704, 704, 704, 897, 897, 897, 897], "q = (0, 0, 1/2)": [189, 189, 191, 191, 206, 206, 241, 241, 248, 248, 261, 261, 329, 329, 342, 342, 351, 351, 361, 361, 376, 376, 385, 385, 433, 433, 448, 448, 482, 482, 483, 483, 530, 530, 533, 533, 555, 555, 561, 561, 572, 572, 597, 597, 614, 614, 630, 630, 680, 680, 724, 724, 732, 732, 746, 746, 866, 866, 900, 900], "q = (0, 1/2, 1/2)": [200, 200, 208, 208, 210, 210, 223, 223, 237, 237, 283, 283, 296, 296, 319, 319, 352, 352, 359, 359, 393, 393, 428, 428, 435, 435, 436, 436, 482, 482, 521, 521, 529, 529, 537, 537, 546, 546, 550, 550, 575, 575, 582, 582, 622, 622, 648, 648, 662, 662, 700, 700, 726, 726, 731, 731, 893, 893, 894, 894], "q = (1/2, 1/2, 1/2)": [204, 204, 204, 204, 230, 230, 230, 230, 284, 284, 284, 284, 327, 327, 327, 327, 351, 351, 351, 351, 379, 379, 379, 379, 437, 437, 437, 437, 477, 477, 477, 477, 523, 523, 523, 523, 546, 546, 546, 546, 594, 594, 594, 594, 645, 645, 645, 645, 718, 718, 718, 718, 764, 764, 764, 764, 845, 845, 845, 845]}, "dispersion_cm-1": {"(ζ, 0, 0)": {"ζ = 0": [0, 0, 0, 180, 188, 247, 249, 255, 264, 270, 282, 286, 300, 302, 321, 339, 341, 366, 371, 371, 382, 388, 390, 392, 436, 440, 441, 442, 443, 472, 478, 488, 502, 502, 509, 510, 524, 532, 542, 566, 598, 601, 609, 624, 630, 656, 662, 663, 665, 706, 716, 726, 736, 748, 784, 785, 799, 838, 862, 945], "ζ = 1/4*": [100, 115, 183, 200, 202, 229, 233, 252, 253, 256, 273, 282, 290, 305, 318, 331, 342, 354, 374, 378, 378, 389, 399, 422, 426, 436, 440, 442, 460, 460, 486, 498, 507, 508, 515, 531, 531, 573, 573, 575, 575, 582, 588, 605, 640, 644, 672, 673, 675, 677, 710, 713, 727, 727, 764, 769, 833, 864, 864, 932], "ζ = 1/2": [178, 178, 190, 190, 209, 209, 240, 240, 254, 254, 284, 284, 296, 296, 325, 325, 356, 356, 370, 370, 399, 399, 401, 401, 428, 428, 444, 444, 469, 469, 491, 491, 527, 527, 532, 532, 549, 549, 556, 556, 587, 587, 607, 607, 638, 638, 655, 655, 696, 696, 710, 710, 718, 718, 733, 733, 862, 862, 903, 903]}, "(0, ζ, 0)": {"ζ = 0": [0, 0, 0, 188, 243, 247, 247, 249, 264, 270, 282, 286, 300, 321, 325, 339, 341, 347, 371, 371, 382, 388, 388, 392, 427, 436, 440, 443, 472, 472, 488, 489, 502, 502, 509, 510, 524, 534, 542, 566, 576, 598, 609, 624, 630, 656, 662, 663, 683, 693, 712, 716, 748, 763, 784, 785, 799, 838, 862, 919], "ζ = 1/4*": [79, 84, 125, 186, 217, 237, 240, 244, 254, 275, 281, 293, 300, 312, 322, 325, 340, 351, 367, 380, 384, 388, 404, 405, 413, 416, 434, 459, 474, 485, 489, 496, 500, 504, 506, 518, 528, 532, 548, 567, 579, 582, 596, 632, 636, 648, 652, 662, 675, 704, 704, 720, 750, 750, 756, 778, 840, 848, 863, 909], "ζ = 1/2": [148, 148, 158, 158, 220, 220, 242, 242, 248, 248, 287, 287, 301, 301, 307, 307, 363, 363, 371, 371, 387, 387, 390, 390, 422, 422, 475, 475, 475, 475, 494, 494, 495, 495, 518, 518, 521, 521, 572, 572, 574, 574, 599, 599, 649, 649, 655, 655, 677, 677, 723, 723, 738, 738, 764, 764, 861, 861, 881, 881]}, "(0, 0, ζ)": {"ζ = 0": [0, 0, 0, 180, 188, 247, 247, 249, 266, 270, 282, 286, 300, 302, 339, 341, 347, 358, 371, 371, 382, 388, 388, 392, 427, 436, 442, 443, 451, 475, 478, 488, 489, 502, 509, 510, 524, 534, 542, 566, 578, 601, 609, 624, 630, 656, 662, 663, 683, 706, 716, 736, 746, 748, 763, 784, 799, 838, 862, 943], "ζ = 1/4*": [100, 110, 180, 193, 204, 236, 241, 249, 253, 255, 276, 286, 291, 314, 321, 322, 339, 351, 361, 365, 369, 384, 401, 422, 437, 444, 450, 451, 455, 476, 489, 493, 513, 515, 522, 522, 523, 525, 554, 558, 581, 585, 600, 609, 615, 638, 644, 667, 686, 697, 710, 720, 731, 746, 748, 771, 840, 862, 866, 930], "ζ = 1/2": [189, 189, 191, 191, 206, 206, 241, 241, 248, 248, 261, 261, 329, 329, 342, 342, 351, 351, 361, 361, 376, 376, 385, 385, 433, 433, 448, 448, 482, 482, 483, 483, 530, 530, 533, 533, 555, 555, 561, 561, 572, 572, 597, 597, 614, 614, 630, 630, 680, 680, 724, 724, 732, 732, 746, 746, 866, 866, 900, 900]}}, "density_of_states": {"bin_width_cm-1": 50, "percent_of_modes": [0, 0, 1, 4, 9, 7, 8, 8, 8, 9, 10, 8, 5, 6, 8, 2, 1, 5, 1]}, "mean_frequency_cm-1": 486, "mean_frequency_by_element_cm-1": {"Mg": 319, "Si": 497, "O": 538}, "debye_temperature_of_the_mean_frequency_K": 932, "widest_gap_cm-1": 0, "zero_point_energy_meV_per_atom": 90.4, "vibrational_free_energy_meV_per_atom": {"50 K": 90, "100 K": 90, "200 K": 86, "298 K": 78, "600 K": 19, "1000 K": -110}, "vibrational_entropy_J_per_K_mol_atoms": {"50 K": 0.1, "100 K": 1.2, "200 K": 6.0, "298 K": 11.4, "600 K": 25.0, "1000 K": 36.7}, "isochoric_heat_capacity_J_per_K_mol_atoms": {"50 K": 0.5, "100 K": 3.4, "200 K": 10.9, "298 K": 16.1, "600 K": 22.0, "1000 K": 23.8}, "isochoric_specific_heat_at_298_K_J_per_g_K": 0.8, "mean_on_site_force_constant_N_per_m": {"Mg": 171, "Si": 462, "O": 306}, "rms_displacement_along_one_axis_at_298_K_Å": {"Mg": 0.07, "Si": 0.049, "O": 0.059}, "rms_displacement_along_one_axis_at_0_K_Å": {"Mg": 0.05, "Si": 0.038, "O": 0.048}, "rms_displacement_by_axis_at_298_K_Å": {"Mg": {"a": 0.065, "b": 0.078, "c": 0.066}, "Si": {"a": 0.049, "b": 0.049, "c": 0.05}, "O": {"a": 0.059, "b": 0.06, "c": 0.059}}}, "measured": ["The measured heat capacity is 16.12 J/(K·mol of atoms), at 300 K (quoted by Anderson, American Mineralogist, 1998).", "The measured standard entropy is 11.58 J/(K·mol of atoms), at 298.15 K, by thermal relaxation calorimetry (Akaogi et al., Physics and Chemistry of Minerals, 2008).", "A measured heat capacity is at constant pressure, and so tends to lie above one at constant volume. It also includes any share of the spins and of the conduction electrons.", "A measured entropy includes any share of the spins and of the conduction electrons, and what expansion adds, which a value at a fixed volume leaves out.", "Measured: Debye temperature 1094 K (perovskite, 298 K, from elastic constants, sound velocities).", "Measured: Debye temperature 1090 K (perovskite, from elastic constants, low-temperature value, sound velocities).", "Measured: Debye temperature 1080 K (300 K, from elastic constants, from Brillouin sound velocities of Yeganeh-Haeri).", "Measured: heat capacity 80.6 J/(mol K) (perovskite, 300 K).", "Measured: heat capacity 79.8 J/(mol K) (perovskite, 298 K).", "Measured on MgSiO3 (R-3): highest zone-centre phonon 802 cm⁻¹ (powder, 293 K, Raman spectroscopy).", "Measured: standard entropy 57.9 J/(mol K) (298.15 K, relaxation calorimetry).", "Measured: standard entropy 57.9 J/(mol K), or 11.58 J/(K·mol of atoms) (298.15 K, relaxation calorimetry)."], "structure": {"cell": {"a": 4.933, "b": 6.899, "c": 4.774}, "sites": [["Mg", "4c", 0.0576, 0.25, 0.4849], ["Si", "4a", 0, 0, 0], ["O", "4c", 0.466, 0.25, 0.6034], ["O", "8d", 0.2015, 0.5534, 0.6965]], "relaxed_in": "r²SCAN", "starting_structure": "a measured one from the Crystallography Open Database"}, "ground_state": {"method": "r²SCAN", "program": "dft", "energy_above_hull_meV_per_atom": 201, "magnetic_order": "none"}, "notes_on_the_results": {"notes": ["The zone's boundary is listed only where a wave doubles the cell. The softest mode there has 46% of its kinetic energy on O, 28% on Mg and 26% on Si, and moves the atoms mostly along c.", "The spectrum has no gap wider than 6 cm⁻¹.", "The remaining notes are on the crystal's structure and ground state.", "The crystal lies 201 meV per atom above another structure of this formula, a measured one (COD 1548551) in space group P2_1/c."]}, "run_times": {"this_property": ["r²SCAN single point, 21 runs (20 atoms, 64 k-points): 14 to 25 s each on 4 vCPUs (AMD EPYC), summing to 6.5 min.", "r²SCAN single point, 92 runs: from 10 s (40 atoms, 32 k-points) to 40 s (80 atoms, 16 k-points) on 16 vCPUs (AMD EPYC), summing to 30 min.", "r²SCAN DFPT permittivity and Born charges with their ground state (20 atoms, 72 k-points, further k-points of its own for the field's response): 10 s on 16 vCPUs (AMD EPYC).", "phonopy, phonon spectrum and thermal properties from given force constants (20 atoms): 5 s on 4 vCPUs (AMD EPYC).", "phonopy, phonon density of states from given force constants (20 atoms): 3 s on 4 vCPUs (AMD EPYC).", "phonopy, phonon dispersion from given force constants (20 atoms): 2 s on 4 vCPUs (AMD EPYC).", "Together these used 8.4 vCPU-hours."]}}